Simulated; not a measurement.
{"formula": "YCoF6", "space_group": "C2", "property": "effective masses", "method": {"name": "r²SCAN+U without spin–orbit coupling or phonons, as the bare bands' conductivity masses, averaged over each edge's carriers at 300 K", "program": "The DFT code and BoltzTraP2 26.3.1"}, "notes": ["A carrier's mass is the harmonic mean over directions.", "The distance to the next band is the least at one k-point, among the states within 0.1 eV of the edge.", "The moments are held in their order, which a real crystal may have lost at 300 K. Another order, even of nearly the same energy, can halve or double a heavy mass.", "Values are capped at 50 mₑ. A heavier mass is only rough, and the interpolation's noise can make it far too light.", "These masses can depend strongly on the U, and with the same U two codes differed by a quarter in one of our tests. Real carriers in such a crystal may hop as small polarons, which are left out.", "The remaining notes are on the crystal's structure and ground state.", "In our tests on five chlorides and bromides, the gap in r²SCAN with a U was up to 1.5 eV too narrow. We have tested no fluoride, whose gap may be several eV too narrow.", "r²SCAN+U can choose the wrong magnetic order, or give one to a crystal that really has none.", "With a U, an order of the d orbitals can distort a crystal far more than it really does."], "caution": "Some of these results are doubtful; see the notes after them.", "values": {"electron_mass_mₑ": "over 50", "electron_masses_by_direction_mₑ": {"along a": "over 50", "along b": "over 50", "along c": "over 50"}, "electron_density_of_states_mass_mₑ": 29, "effective_density_of_conduction_states_at_300_K_per_cm3": 4e+21, "distance_to_the_next_conduction_band_of_its_spin_eV": 0.17, "hole_mass_mₑ": 13, "hole_masses_by_direction_mₑ": {"along b": 7.2, "along a": 11, "along c": "over 50"}, "hole_density_of_states_mass_mₑ": 9.7, "effective_density_of_valence_states_at_300_K_per_cm3": 7.6e+20, "distance_to_the_next_valence_band_of_its_spin_eV": 0.19}, "structure": {"cell": {"a": 5.166, "b": 8.736, "c": 4.914, "beta": 90.02}, "sites": [["Y", "2a", 0, 0, 0], ["Co", "2b", 0, 0.3366, 0.5], ["F", "4c", 0.1414, 0.182, 0.7312], ["F", "4c", 0.1612, 0.4813, 0.7326], ["F", "4c", 0.199, 0.84, 0.7352]], "relaxed_in": "r²SCAN+U (U = 2.3 eV on Co)", "starting_structure": "a calculated one from the Alexandria database"}, "ground_state": {"method": "r²SCAN+U", "program": "dft", "energy_above_hull_meV_per_atom": 68, "magnetic_order": "antiferromagnetic"}, "notes_on_the_results": {"notes": ["Electrons: 110 mₑ along a, 200 along b and 14000 along c, with a harmonic mean of 220. Their density-of-states mass, with all bands and valleys, is 29.2 mₑ. At the edge's own wavevector, the next band of its spin lies 0.19 eV higher. Among the states within 0.1 eV of the edge, that vertical distance falls to about 0.17 eV.", "Holes: 7.17 mₑ along b, 11.4 along a and 210 along c, with a harmonic mean of 12.9. Their density-of-states mass, with all bands and valleys, is 9.73 mₑ. At the edge's own wavevector, the next band of its spin lies 0.36 eV lower. Among the states within 0.1 eV of the edge, that vertical distance falls to about 0.19 eV.", "The magnetic cell is twice as large as the crystal's primitive cell. That folds the bands, so the next band can be the same one, brought from another wavevector.", "The remaining notes are on the crystal's structure and ground state.", "The crystal's relaxation began in space group P312 with 8 atoms in the primitive cell, and didn't keep that symmetry."], "on_the_method": {"known_error": "We have no test on magnets or on bands as narrow as its electrons' and holes', whose masses depend strongly on the functional and the U, and whose real carriers often hop as small polarons."}}, "run_times": {"this_property": ["r²SCAN+U single point with band energies, 4 runs (16 atoms, 168 k-points, spin-polarised): from 34 s (bands at 40 k-points) to 92 s (bands at 320 k-points) on 16 vCPUs (AMD EPYC), summing to 4.5 min.", "BoltzTraP2, band interpolation and Boltzmann transport (16 atoms, 10 bands, 132 irreducible k-points): 7 s on 4 vCPUs (AMD EPYC).", "Together these used 72 vCPU-minutes."]}}